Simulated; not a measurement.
{"formula": "ZnSe", "space_group": "F-43m", "property": "core-level binding energy in X-ray photoemission", "of": {"line": "Zn 2p3/2"}, "method": {"name": "HSE06 without the valence electrons' spin–orbit coupling, with a core electron taken out of one atom in a supercell of 32 atoms, and the valence electrons relaxed (ΔSCF)", "program": "dft", "known_error": "In our tests without moments, this calculation in HSE06 put 15 measured lines of elements past Ti too low by 0.4 to 2.8 eV, so only differences between one element's crystals should be set against measurements."}, "notes": ["The hole leaves the supercell charged. The DFT code adds 0.36 eV for its periodic images, with the electrons' permittivity of 6.4 that it gives in r²SCAN.", "Counted from the valence band's top, an energy tells as much of that top as of the atom's charge, and a spectrum that is counted from the Fermi level would lie higher.", "The energies are the calculation's own, with no measured line to set their scale. In the supercell, the DFT code's search for a lower state of the electrons was off. Satellites, vibrations and surfaces are left out.", "The remaining notes are on the crystal's structure and ground state.", "The gap in r²SCAN is typically 20 to 30% too narrow, by our tests."], "structure": {"cell": {"a": 5.666}, "sites": [["Zn", "4a", 0, 0, 0], ["Se", "4c", 0.25, 0.25, 0.25]], "relaxed_in": "r²SCAN", "starting_structure": "a measured one from the Crystallography Open Database"}, "values": {"binding_energy_from_the_valence_band_top_eV": 1018.24, "counted_from": "the valence band's top"}, "ground_state": {"method": "r²SCAN", "program": "dft", "energy_above_hull_meV_per_atom": 0, "magnetic_order": "none"}, "notes_on_the_results": {"notes": ["The same calculation in plain r²SCAN gives 1023.88 eV. Part of that difference is the core's own, and alike in all of the element's crystals."]}, "run_times": {"this_property": ["HSE06 single point (2 atoms, 432 k-points): 9 s on 16 vCPUs (AMD EPYC).", "r²SCAN DFPT permittivity and Born charges with their ground state (2 atoms, 7×7×7 k-mesh, 10×10×10 k-mesh for the density and further k-points of its own for the field's response): 8 s on 4 vCPUs (AMD EPYC).", "pydefect, image-charge correction: 2 s on 4 vCPUs (AMD EPYC).", "HSE06 ΔSCF core-level binding energy from a ground state and a spin-polarised core-hole run (32 atoms, 3×3×3 k-mesh): 9.9 min on 16 vCPUs (AMD EPYC).", "r²SCAN single point (2 atoms, 432 k-points): 4 s on 4 vCPUs (AMD EPYC).", "r²SCAN ΔSCF core-level binding energy from a ground state and a spin-polarised core-hole run (32 atoms, 3×3×3 k-mesh): 53 s on 16 vCPUs (AMD EPYC).", "Together these used 2.9 vCPU-hours."]}}